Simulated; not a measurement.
{"material": "amorphous SiO₂/largely crystalline HfO₂ with an oxide layer of 75% Sm and 25% Ti", "family": "dipole layers between amorphous silica and largely crystalline hafnia", "design": {"dopant": "Ti", "codopant": "Sm", "share": 75}, "added_cations_1e14_per_cm2": {"Sm": 5.44, "Ti": 1.81}, "method": "Learned potentials made this structure. NEP89 quenched the two films, and PET-MAD relaxed them, and then, with every mass set to 25 u, melted the middle of the stack at 5000 K, held it at 3200 K for 4.5 ps, cooled it to 1400 K in 9 ps and then to 100 K, and relaxed it. r²SCAN in our DFT code at 500 eV (PAW, Γ point, dipole correction) then relaxed it for up to 12 steps, towards 0.12 eV/Å. Atoms tagged 0 stayed where the potentials put them, and those tagged 2 moved as one body. The undoped stacks' and crystalline oxides' values were calculated beforehand in our DFT code, with the same PAW files. A threshold shift is the vacuum step of a blank, which is the same stack with a layer of HfO₂, less this stack's. The learned potential is poor for open 4f shells, so it melted Y in place of Sm, and only the DFT relaxation tells the two apart. There Sm is trivalent, with its 4f electrons held in the core, so their levels are left out of the gap.", "check_against_measurements": "This method missed its check: for six elements, differences between mean shifts were 0.32 V off, where 0.25 was allowed and predicting no change gives 0.44. That supports a large change's direction, and not its size. The other quantities are unchecked. No measured shift was compared for Sm. Measured with Ti alone, in other stacks: about +0.25 V for 1 nm of its oxide (Maeng et al., Applied Physics Letters 96, 082905, 2010).", "limits": "There is no silicon channel, gate metal or fixed charge, and the layer was put at the interface by hand. The potentials have no explicit long-range electrostatics. PET-MAD's energies favour large dipoles more than r²SCAN's do, so it probably exaggerates differences between layers. The slab's free faces can set its gap. The melt's height is fixed by an assumed volume for each oxide, which the added thickness mostly repeats.", "note": "This is one small glass. Its step scatters from glass to glass by 0.6 to 1.2 V, depending on the layer, so only the mean of many is a prediction. A state's shares are as our DFT code divides it among the atoms, and another division would give other shares.", "caution": "Some of these results are doubtful; see the notes after them.", "zero_of_the_shifts": "The blank only adds HfO₂ to HfO₂, which should shift nothing, yet its vacuum step lies 0.26 ± 0.05 V from that of the stack with no layer, for an unknown cause. So the zero of these shifts is unsure by about that much, and those from the blank were mostly more negative than the measured ones.", "threshold_shift_of_all_cells_V": {"mean": -0.375, "standard_error": 0.073, "cells": 128, "mean_from_the_stack_with_no_layer": -0.11}, "r2SCAN": {"vacuum_step_hafnia_less_silica_eV": -1.386, "slab_gap_eV": 3.72, "highest_filled_state_shares": {"O": 0.95, "Si": 0.03, "Hf": 0.0, "Sm": 0.01, "Ti": 0.0}, "lowest_empty_state_shares": {"O": 0.24, "Si": 0.01, "Hf": 0.05, "Sm": 0.01, "Ti": 0.69}, "threshold_shift_V": -0.436, "largest_force_left_eV_per_angstrom": 2.071, "dopants": {"Sm": {"effective_coordination_number": 5.96, "oxygen_bond_angstrom": 2.353, "share_of_its_oxygens_on_Si": 0.46, "share_of_its_oxygens_on_Hf": 0.62}, "Ti": {"effective_coordination_number": 4.13, "oxygen_bond_angstrom": 1.84, "share_of_its_oxygens_on_Si": 0.67, "share_of_its_oxygens_on_Hf": 0.33}}, "Si_O_Si_bridges": 40, "oxygens_on_one_Si": 16, "O_O_bonds": 0}, "structure_from_the_learned_potentials": {"cell_angstrom": [10.5, 10.5, 29.0], "elements": "O O Si O O O O O O Si Si Si Si O O Si O Si O O O Si Si O O Si O O Si O O O O Si O Si Si O O Si O O O O O O O O Si O O O Si O O O O Si Si Si Si O Si Si O O O O O Si O O Hf O O Hf O Hf Hf O O O Hf Hf O O Hf O Hf O Hf O O O Hf O Hf O O O O O Hf O O O O O O O O O O O O O O O O Hf O O Hf Hf O O O Hf O O Hf Hf O O O Hf O O Hf Hf O Hf Hf Hf Sm O O O O O O O O O Sm Sm O Sm O O Sm Sm Ti Ti O", "tags": "110010010100100011101110111010101001111001101001011001010110000100111010212121212121211122222212111112212222111211112111111211222211222212212122111111111111111111111", "positions_angstrom": [[8.468, 3.532, 13.809], [4.6, 8.636, 9.816], [0.344, 5.976, 6.135], [9.718, 9.804, 5.323], [0.361, 4.477, 13.053], [4.152, 6.838, 7.822], [7.251, 0.693, 5.208], [9.151, 4.132, 11.175], [0.529, 8.757, 7.442], [6.403, 1.739, 10.216], [0.458, 9.596, 8.814], [3.5, 6.407, 6.395], [3.313, 4.589, 14.158], [6.832, 5.11, 6.685], [0.654, 3.058, 7.866], [5.507, 4.121, 6.553], [6.872, 0.275, 9.618], [9.761, 7.73, 11.075], [7.949, 5.434, 9.119], [6.113, 8.684, 7.827], [3.037, 2.065, 8.093], [7.775, 4.393, 10.351], [10.177, 0.487, 12.753], [4.323, 5.068, 5.938], [3.553, 10.003, 11.672], [2.135, 10.494, 10.954], [7.673, 6.747, 13.645], [5.189, 3.599, 8.061], [1.543, 1.909, 8.697], [5.562, 2.706, 5.681], [6.694, 5.024, 11.4], [8.28, 10.356, 7.411], [6.754, 1.623, 11.837], [6.818, 10.139, 8.094], [4.544, 0.043, 5.291], [9.59, 3.57, 12.66], [3.994, 3.048, 9.031], [5.058, 7.473, 12.035], [9.877, 8.955, 9.899], [5.759, 1.071, 5.845], [3.595, 9.379, 7.442], [3.224, 5.238, 12.726], [7.319, 2.965, 9.739], [9.48, 6.137, 7.064], [2.796, 0.364, 15.669], [8.721, 3.647, 7.415], [3.735, 7.748, 5.433], [1.836, 9.453, 9.749], [0.486, 8.895, 5.808], [3.007, 4.075, 9.769], [0.356, 6.631, 10.69], [1.92, 6.02, 6.612], [4.563, 8.34, 8.246], [9.908, 7.85, 12.78], [1.916, 9.595, 5.363], [4.377, 8.152, 16.003], [0.292, 7.362, 5.238], [4.784, 8.942, 11.388], [9.157, 7.307, 14.158], [8.717, 0.44, 5.939], [3.476, 9.358, 5.813], [0.119, 4.393, 5.656], [10.071, 3.192, 6.65], [7.299, 0.171, 12.376], [9.642, 1.796, 5.938], [0.574, 0.648, 8.438], [1.91, 1.528, 10.326], [10.126, 2.049, 12.396], [4.842, 2.072, 10.064], [8.234, 5.179, 7.552], [8.116, 7.412, 11.035], [5.866, 0.78, 7.441], [6.533, 5.979, 22.266], [8.269, 1.302, 18.662], [4.784, 7.093, 21.975], [8.316, 10.041, 19.703], [6.532, 4.606, 23.738], [4.886, 4.729, 19.513], [1.286, 3.316, 23.366], [8.198, 6.327, 17.959], [3.035, 4.607, 23.737], [6.406, 0.662, 20.127], [8.285, 8.566, 23.362], [0.894, 10.322, 15.993], [1.287, 9.821, 21.779], [1.186, 8.454, 16.242], [6.419, 1.92, 18.31], [6.822, 3.782, 18.742], [3.033, 5.979, 22.263], [3.034, 9.856, 23.738], [10.034, 0.733, 22.262], [10.034, 4.609, 23.739], [3.034, 2.166, 23.792], [6.534, 7.416, 23.791], [4.779, 10.02, 16.044], [1.286, 4.57, 21.782], [8.264, 5.06, 19.483], [10.056, 5.927, 20.154], [4.776, 5.669, 17.79], [4.58, 2.726, 19.297], [6.183, 9.612, 11.944], [8.282, 4.571, 21.783], [8.285, 3.315, 23.365], [9.732, 8.762, 19.144], [10.034, 2.168, 23.79], [3.033, 7.415, 23.788], [4.784, 1.844, 21.975], [10.034, 7.418, 23.79], [10.173, 0.578, 20.155], [8.828, 8.523, 15.217], [3.554, 2.642, 16.826], [8.283, 9.82, 21.778], [7.002, 1.713, 16.355], [6.805, 8.769, 19.295], [3.071, 0.209, 20.074], [6.661, 9.423, 16.542], [8.284, 7.095, 21.974], [4.774, 0.382, 17.942], [6.458, 5.887, 20.161], [8.187, 10.358, 15.692], [1.421, 0.34, 18.062], [2.303, 3.188, 14.265], [3.056, 1.683, 18.516], [6.534, 0.73, 22.265], [10.156, 0.247, 14.375], [1.56, 2.808, 19.152], [10.034, 9.859, 23.731], [1.285, 8.566, 23.362], [4.784, 9.817, 21.781], [1.286, 1.847, 21.975], [10.252, 1.876, 18.268], [1.092, 4.769, 19.49], [4.785, 4.568, 21.78], [6.535, 2.166, 23.791], [6.535, 9.857, 23.737], [4.785, 8.563, 23.364], [9.689, 3.675, 18.999], [8.284, 1.846, 21.974], [3.034, 0.73, 22.266], [1.125, 9.511, 19.643], [1.284, 7.096, 21.973], [4.946, 9.645, 19.69], [10.033, 5.981, 22.266], [4.785, 3.315, 23.364], [6.21, 7.37, 17.658], [2.665, 5.457, 15.367], [4.333, 8.149, 18.679], [9.914, 6.274, 15.168], [1.045, 10.365, 12.162], [9.636, 0.064, 17.027], [8.841, 10.33, 12.035], [1.609, 7.852, 18.81], [1.001, 5.484, 17.594], [7.358, 0.479, 13.963], [0.625, 4.415, 15.417], [2.948, 6.932, 17.202], [2.992, 5.422, 19.996], [6.59, 2.616, 14.347], [0.326, 2.449, 16.484], [4.692, 3.741, 14.514], [10.161, 7.31, 17.43], [1.706, 5.062, 11.272], [6.793, 6.738, 12.054], [3.485, 2.099, 15.155], [4.931, 1.038, 14.637]]}, "structure_after_r2SCAN": {"cell_angstrom": [10.5, 10.5, 29.0], "elements": "O O Si O O O O O O Si Si Si Si O O Si O Si O O O Si Si O O Si O O Si O O O O Si O Si Si O O Si O O O O O O O O Si O O O Si O O O O Si Si Si Si O Si Si O O O O O Si O O Hf O O Hf O Hf Hf O O O Hf Hf O O Hf O Hf O Hf O O O Hf O Hf O O O O O Hf O O O O O O O O O O O O O O O O Hf O O Hf Hf O O O Hf O O Hf Hf O O O Hf O O Hf Hf O Hf Hf Hf Sm O O O O O O O O O Sm Sm O Sm O O Sm Sm Ti Ti O", "tags": "110010010100100011101110111010101001111001101001011001010110000100111010212121212121211122222212111112212222111211112111111211222211222212212122111111111111111111111", "positions_angstrom": [[8.723, 3.652, 13.64], [4.591, 8.634, 9.815], [0.344, 5.976, 6.135], [9.718, 9.804, 5.323], [0.405, 4.742, 12.735], [4.152, 6.838, 7.822], [7.251, 0.693, 5.208], [9.226, 4.145, 10.93], [0.529, 8.757, 7.442], [6.361, 1.753, 10.115], [0.458, 9.596, 8.814], [3.5, 6.407, 6.395], [3.262, 4.927, 13.564], [6.832, 5.11, 6.685], [0.654, 3.058, 7.866], [5.507, 4.121, 6.553], [6.864, 0.282, 9.6], [9.56, 7.908, 10.938], [7.865, 5.47, 9.089], [6.113, 8.684, 7.827], [3.048, 1.879, 7.919], [7.765, 4.39, 10.286], [10.168, 0.668, 12.57], [4.323, 5.068, 5.938], [3.528, 9.99, 11.664], [2.131, 10.466, 10.926], [7.589, 6.893, 13.566], [5.189, 3.599, 8.061], [1.584, 1.9, 8.655], [5.562, 2.706, 5.681], [6.78, 4.92, 11.484], [8.28, 10.356, 7.411], [6.664, 1.708, 11.736], [6.818, 10.139, 8.094], [4.544, 0.043, 5.291], [9.744, 3.685, 12.422], [3.952, 2.909, 8.854], [5.053, 7.504, 12.034], [9.736, 9.141, 9.816], [5.759, 1.071, 5.845], [3.595, 9.379, 7.442], [3.206, 5.43, 12.075], [7.275, 2.984, 9.652], [9.48, 6.137, 7.064], [2.878, 0.838, 15.445], [8.721, 3.647, 7.415], [3.735, 7.748, 5.433], [1.79, 9.371, 9.771], [0.486, 8.895, 5.808], [2.809, 3.868, 9.429], [0.093, 6.804, 10.461], [1.92, 6.02, 6.612], [4.563, 8.34, 8.246], [9.701, 8.16, 12.592], [1.916, 9.595, 5.363], [4.779, 8.51, 15.111], [0.292, 7.362, 5.238], [4.78, 8.97, 11.388], [9.003, 7.676, 14.011], [8.717, 0.44, 5.939], [3.476, 9.358, 5.813], [0.119, 4.393, 5.656], [10.071, 3.192, 6.65], [7.248, 0.284, 12.334], [9.642, 1.796, 5.938], [0.574, 0.648, 8.438], [2.004, 1.467, 10.252], [10.353, 2.205, 12.137], [4.793, 2.03, 9.963], [8.234, 5.179, 7.552], [7.931, 7.511, 10.903], [5.866, 0.78, 7.441], [6.637, 6.547, 21.758], [8.399, 1.534, 17.81], [4.888, 7.661, 21.467], [8.444, 10.393, 19.157], [6.636, 5.174, 23.23], [5.005, 5.341, 19.039], [1.389, 3.884, 22.858], [8.325, 6.827, 17.504], [3.139, 5.175, 23.229], [6.575, 1.213, 19.577], [8.388, 9.134, 22.854], [0.958, 10.784, 15.693], [1.39, 10.389, 21.271], [1.381, 8.922, 15.582], [6.542, 2.489, 17.806], [6.942, 4.32, 18.36], [3.137, 6.547, 21.756], [3.137, 10.424, 23.23], [10.138, 1.301, 21.754], [10.138, 5.177, 23.231], [3.138, 2.734, 23.285], [6.638, 7.984, 23.283], [4.758, 10.342, 15.743], [1.389, 5.138, 21.274], [8.366, 5.622, 19.036], [10.191, 6.441, 19.658], [4.895, 6.337, 17.344], [4.632, 3.394, 18.771], [6.159, 9.688, 11.919], [8.386, 5.139, 21.275], [8.388, 3.883, 22.858], [9.903, 9.111, 19.146], [10.138, 2.735, 23.282], [3.137, 7.983, 23.28], [4.888, 2.412, 21.468], [10.138, 7.986, 23.282], [10.176, 1.135, 19.655], [8.568, 8.844, 15.073], [3.275, 3.334, 16.37], [8.386, 10.388, 21.27], [7.124, 2.434, 15.891], [6.809, 9.205, 18.914], [3.197, 0.755, 19.591], [6.7, 10.197, 16.4], [8.387, 7.663, 21.466], [4.895, 1.211, 17.513], [6.576, 6.464, 19.689], [8.268, 11.035, 15.633], [1.467, 0.935, 17.693], [2.332, 3.488, 13.769], [3.138, 2.274, 18.045], [6.637, 1.298, 21.757], [10.068, 0.569, 14.198], [1.621, 3.379, 18.753], [10.137, 10.427, 23.224], [1.389, 9.134, 22.854], [4.887, 10.385, 21.273], [1.389, 2.415, 21.467], [10.333, 2.431, 17.971], [1.263, 5.352, 19.016], [4.889, 5.136, 21.272], [6.639, 2.734, 23.284], [6.638, 10.425, 23.229], [4.888, 9.131, 22.856], [9.748, 4.249, 18.423], [8.388, 2.414, 21.466], [3.137, 1.298, 21.758], [1.23, 10.043, 19.198], [1.387, 7.664, 21.465], [5.086, 10.302, 19.09], [10.137, 6.549, 21.758], [4.889, 3.882, 22.856], [6.447, 7.918, 16.899], [2.613, 5.896, 14.684], [4.442, 9.297, 17.454], [9.917, 6.666, 14.893], [1.009, 10.406, 12.107], [9.816, -0.206, 16.836], [8.789, 10.607, 11.887], [1.815, 8.512, 18.23], [1.222, 5.978, 17.123], [7.313, 0.646, 13.882], [0.617, 4.754, 15.096], [3.06, 7.467, 16.404], [3.117, 6.066, 19.545], [6.577, 3.088, 13.769], [0.186, 2.56, 16.054], [4.658, 4.21, 14.06], [10.256, 7.925, 16.972], [1.516, 5.172, 10.771], [6.736, 6.751, 11.993], [3.517, 2.543, 14.797], [4.995, 1.497, 14.429]]}, "notes_on_the_results": {"known_limit": "Where our DFT code holds a lanthanide's 4f shell in the core, it uses pslibrary's PAW files with an added f projector. That projector was set by agreement with VASP, so a repeat in VASP isn't wholly independent. "}, "run_times": ["melt and quench of 2 cells with the learned potential PET-MAD, 64 runs (165 atoms): 2,816 to 5,030 s each on 4 vCPUs (AMD EPYC, Intel Xeon).", "r²SCAN relaxation in our DFT code, 128 runs (165 atoms): 167 to 1,316 s each on 16 vCPUs (AMD EPYC, Intel Xeon).", "HSE06 single point in our DFT code, 4 runs (165 atoms): 504 to 948 s each on 16 vCPUs (AMD EPYC, Intel Xeon)."]}